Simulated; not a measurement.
{"formula": "BaSrSi4", "space_group": "Pnma", "property": "relaxed structure and formation energy", "method": {"name": "r²SCAN", "program": "dft", "known_error": "On alloys and other crystals with few anions or none in our tests, it missed measured formation enthalpies by 0.05 eV per atom and volumes by 1.5% on average. Its competing phases and elements may have used any of our builds. Put on one zero, their energies agreed within 0.13 meV per atom in nine of ten, but about one magnetic run in fifty ended in another state."}, "notes": ["The hull is built from a list of measured and predicted phases of these elements, in the same method. Most of those were relaxed by a learned potential and then loosely by DFT, which in a few left the potential's cell as it was.", "A label such as Si1 counts that element's sites, in the structure's order.", "The formation energy is relative to bcc Ba, fcc Sr (ferromagnetic in r²SCAN, unlike the real metal; the moments lower that metal by about 8 meV per Sr atom) and diamond Si."], "structure": {"cell": {"a": 9.158, "b": 6.578, "c": 11.25}, "sites": [["Ba", "4c", 0.019, 0.25, 0.1868], ["Sr", "4c", 0.3579, 0.25, 0.906], ["Si", "4c", 0.1981, 0.25, 0.4624], ["Si", "4c", 0.4047, 0.25, 0.5952], ["Si", "8d", 0.1874, 0.0684, 0.6465]], "relaxed_in": "r²SCAN", "before_relaxation": {"source": "a calculated one from the Alexandria database", "space_group": "Pnma", "cell": {"a": 9.198, "b": 6.567, "c": 11.209}, "sites": [["Ba", "4c", 0.0198, 0.25, 0.1852], ["Sr", "4c", 0.3592, 0.25, 0.9068], ["Si", "4c", 0.197, 0.25, 0.4615], ["Si", "4c", 0.4044, 0.25, 0.597], ["Si", "8d", 0.1856, 0.0667, 0.648]]}}, "values": {"formation_energy_eV_per_atom": -0.39, "energy_above_hull_meV_per_atom": 50, "cohesive_energy_eV_per_atom": 4.14, "band_gap_eV": 1.01, "gap_is_direct": false, "least_direct_gap_eV": 1.12, "density_g_per_cm3": 3.31, "volume_Å3_per_atom": 28.24, "magnetic_order": "none", "dimensions_of_bonding": 3, "is_polar": false, "nearest_neighbours_Å": {"Si–Si": 2.39, "Sr–Si": 3.3, "Ba–Si": 3.34}, "neighbours": {"Ba": "9 Si at 3.34 to 3.52 Å", "Sr": "10 Si at 3.30 to 3.52 Å [1 more Si at 4.15 Å]", "Si1": "3 Si (2 at 2.39 and 1 at 2.41 Å), 2 Ba at 3.38 and 3.51 Å and 3 Sr (2 at 3.39 and 1 at 3.45 Å)", "Si2": "3 Si (2 at 2.39 and 1 at 2.41 Å), 3 Ba (1 at 3.34 and 2 at 3.52 Å) and 1 Sr at 3.52 Å [1 more Sr at 4.15 Å]", "Si3": "3 Si at 2.39 Å, 3 Sr (1 at 3.30, 1 at 3.45 and 1 at 3.52 Å) and 2 Ba at 3.39 and 3.44 Å"}, "lowest_mixture_of_other_formulas": [{"formula": "BaSi2", "space_group": "Pnma", "share_of_atoms": 0.5, "formation_energy_eV_per_atom": -0.456, "structure_is_from": "the Materials Project"}, {"formula": "SrSi2", "space_group": "P4_132", "share_of_atoms": 0.5, "formation_energy_eV_per_atom": -0.424, "structure_is_from": "the Materials Project"}], "energy_above_that_mixture_meV_per_atom": 50}, "notes_on_the_results": {"notes": ["DFT reaches this structure both by itself and after a learned potential has taken the relaxation's first steps. No distortion of lower symmetry was looked for, except any that an order of spins or orbitals brings, so the crystal may be unstable against one.", "Another structure of this formula, one from the Materials Project in space group C222_1, lies 37 meV per atom below the crystal. That structure has a formation energy of −0.427 eV per atom and 24.4 Å³ per atom, and is listed with 12 atoms in its primitive cell. On its own mesh of k-points, that structure's gap is 0.1 eV in r²SCAN (a full calculation, which looks between those k-points, may find it up to 1 eV narrower, or closed).", "No moments survive from a start with parallel spins.", "The band gap is indirect, from a point near k = (0, 0.32, 0) to the zone-boundary point k = (0, 0.5, 0.5). The least direct gap lies at a point near k = (0, 0.39, 0). Here k is in the reciprocal axes of the conventional cell.", "At its size, the gap in r²SCAN is typically 20 to 40% too narrow, by our tests, and can be under half the real one."]}, "run_times": {"relaxation_and_ground_state": ["The learned potential PET-MAD, first guess at the structure, which DFT may not use (24 atoms): 15 s on 4 vCPUs (AMD EPYC).", "r²SCAN single point, 2 runs (24 atoms, 18 k-points, spin-polarised): 27 to 31 s each on 4 vCPUs (AMD EPYC).", "r²SCAN single point (24 atoms, 60 k-points): 11 s on 16 vCPUs (AMD EPYC).", "r²SCAN relaxation, 2 runs (24 atoms): 12 s (18 k-points, 4 steps) and 18 s (36 k-points, 7 steps) on 16 vCPUs (AMD EPYC).", "r²SCAN single point with band energies, 3 runs (24 atoms, 18 k-points): from 10 s (bands at 17 k-points) to 22 s (bands at 55 k-points) on 16 vCPUs (AMD EPYC), summing to 44 s.", "Together these used 28 vCPU-minutes."]}}